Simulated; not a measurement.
{"formula": "Hf3N4", "space_group": "C2/m", "property": "point defect", "of": {"defect": "P on N's site", "site": ["N", "4i", 0.3799, 0, 0.1098]}, "method": {"name": "DD-RSH-CAM supercell at one k-point, with the atoms held where r²SCAN left them after a search in PBEsol, and corrected for its size", "program": "VASP 6.6.1, with our DFT code for the band gap and the permittivities, and pydefect 0.10.1 for the correction"}, "notes": ["No charge more positive than +4 was calculated, though it may reach one, so a level may be missing. An electron that might trap itself beside it wasn't sought. Only the nearest neighbours are listed, so longer bonds may be left out.", "The remaining notes are on the crystal's structure and ground state.", "The gap in r²SCAN is typically 20 to 30% too narrow, by our tests."], "caution": "Some of these results are doubtful; see the notes after them.", "structure": {"cell": {"a": 10.579, "b": 3.201, "c": 5.631, "beta": 105.48}, "sites": [["Hf", "2a", 0, 0, 0], ["Hf", "4i", 0.2272, 0, 0.7262], ["N", "4i", 0.1547, 0, 0.3401], ["N", "4i", 0.3799, 0, 0.1098]], "relaxed_in": "r²SCAN", "starting_structure": "a calculated one from the Open Quantum Materials Database"}, "values": {"host_band_gap_eV": 1.99, "stable_charges": null, "transition_levels": [{"charges": "+4/0", "above_valence_band_eV": null, "below_conduction_band_eV": null}]}, "ground_state": {"method": "r²SCAN", "program": "our DFT code", "energy_above_hull_meV_per_atom": 0, "magnetic_order": "none"}, "notes_on_the_results": {"notes": ["Charges from +4 to −2 were calculated, in a supercell of 63 atoms whose images lie 9.6 Å apart. There, at one mean-value k-point, away from Γ, VASP relaxed 25 defect structures with PBEsol, and then, with r²SCAN, the best at each charge that the defect held. A relaxation stops, often at its first step in the second functional, once it is predicted to gain under 4 meV more in the first or 8 meV in the second, and that gain is counted. One that runs out of steps may have up to 50 meV left. The size correction (after Kumagai and Oba) uses a static permittivity of 31 to 64 by axis. Of two sites it is on the one that is lowest at a charge of 0, by 0.23 eV in PBEsol. Its other charges were started only there, and on another site its levels may differ.", "VASP then ran DD-RSH-CAM on five of the defect's structures and on the perfect cell, with the atoms held. Those are the states that were stable in r²SCAN or might become so, and the hybrid hasn't tested any other charge. The valence-band top is the perfect cell's highest level, moved by r²SCAN's step from its k-point to the true top, and the gap of 2.0 eV is DD-RSH-CAM's by our DFT code. These values leave out spin–orbit coupling, which hardly changes the ground state's gap. DD-RSH-CAM's share of exact exchange falls from 100% at short range to 12% at long range, which is the inverse of the crystal's electronic permittivity, and is half way between at 0.3 Å. Where a band edge is made of d levels whose shell isn't full, DD-RSH-CAM's gap can be far too wide: by 1 to 3 eV in the monoxides from MnO to NiO (Liu et al., 2020, J. Phys.: Condens. Matter 32, 015502). In our tests it is 0.7 eV too wide in TiO₂, whose shell is empty, and in LiCoO₂, whose cobalt has no moment, it is 6.5 eV where HSE06 gives 4.2.", "As the Fermi level rises through the gap, the defect's charge seems to go from +4 to 0. (+4/0) isn't settled: at a charge of +3, its electron might trap itself in so polar a crystal, and no distortion that would trap it was calculated. Whatever that state's energy, the charges +4 and +2 cross 1.59 eV above the valence-band top and 0.40 eV below the conduction-band bottom. The charge of 0 may not be stable at all, since the state at a charge of +3 may lie lower. No negative state was found to be stable in the gap.", "Counting from the valence-band top, the study from r²SCAN's energies, in HSE06's gap of 1.9 eV, has (+4/0) unsettled at 1.20 eV.", "At a charge of 0, it has 4 Hf at 2.45 Å and 2 N at 2.95 Å, where N had 5 Hf at 2.23 to 2.33 Å (of which 1 Hf is now 2.99 Å away), and lies 0.6 Å off the site. At a charge of +4, it has 2 N at 1.77 Å, where N had 5 Hf at 2.23 to 2.33 Å (of which 5 Hf are now 2.82 to 4.41 Å away), and lies 1.9 Å off the site.", "These further numbers aren't settled. By DD-RSH-CAM's own states, at +4, +3, +2, +1 and 0, (+4/0) lies 0.63 eV below the conduction-band bottom, and (+4/+3) lies 0.16 eV inside the conduction band."], "on_the_method": {"known_error": "This sort of defect wasn't checked systematically, but donors' levels deeper than 0.1 eV were 0.4 eV from measured ones on average, and anion vacancies' 0.2 eV."}}, "run_times": {"this_property": ["Our DFT code, r²SCAN DFPT permittivity and Born charges with their ground state (7 atoms, 240 k-points, further k-points of its own for the field's response): 51 s on 16 vCPUs (AMD EPYC).", "Our DFT code, RPA@r²SCAN dielectric matrix at one q-point with its ground state (7 atoms, 9 k-points, 825 empty bands, 150 eV screening cutoff): 14 s on 4 vCPUs (Intel Xeon).", "Our DFT code, DD-RSH-CAM single point (7 atoms, 196 k-points): 84 s on 16 vCPUs (Intel Xeon).", "Our DFT code, DD-RSH-CAM's screened stand-in single point with band energies (7 atoms, 196 k-points, bands at 4 k-points): 80 s on 16 vCPUs (Intel Xeon).", "Our DFT code, r²SCAN single point (7 atoms, 108 k-points): 7 s on 4 vCPUs (Intel Xeon).", "Our DFT code, HSE06 single point with band energies (7 atoms, 196 k-points, bands at 4 k-points): 2.3 min on 16 vCPUs (Intel Xeon).", "Our DFT code, r²SCAN single point with band energies (7 atoms, 225 k-points, bands at 4 k-points): 10 s on 4 vCPUs (Intel Xeon).", "Our DFT code, r²SCAN DFPT Γ-point phonons, permittivity and Born charges with their ground state (7 atoms, 240 k-points, further k-points of its own for the field's response): 59 s on 16 vCPUs (AMD EPYC).", "pydefect, finite-size charge corrections, 28 runs: 2 to 4 s each on 4 vCPUs, summing to 87 s.", "Its runs, timed or not, include those on the perfect crystal, and the semilocal search for the defect's structures."]}}